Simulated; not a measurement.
{"formula": "Fe2Ni4Al27", "space_group": "P1", "property": "Mössbauer parameters", "of": {"nucleus": "57Fe"}, "method": {"name": "r²SCAN", "program": "dft", "known_error": "In our tests its isomer shifts missed 37 measured ones by 0.07 mm/s on average, and its splittings were typically a quarter off, but far more in FeSi, FeP and FeSe and where d orbitals are nearly degenerate."}, "notes": ["The parameters are for atoms at rest. Velocities are for the γ ray of 14.41 keV. The splitting has the sign of eQVzz, for the excited level's tabulated quadrupole moment Q of +160 mb (Stone, IAEA, INDC(NDS)-0833, 2021). A site's number counts its element's sites in the structure's order.", "The isomer shift is against α-iron, at room temperature, from the density at the nucleus by a straight line that is fitted to the measured shifts of 37 sites.", "The remaining notes are on the crystal's structure and ground state.", "r²SCAN puts the magnetic metals Cr, Fe and Co too low in energy beside many of their compounds, so one that has been made can seem unstable, most of all where that element is among its competing phases."], "caution": "Some of these results are doubtful; see the notes after them.", "structure": {"cell": {"a": 6.173, "b": 6.24, "c": 25.546, "alpha": 90.09, "beta": 95.43, "gamma": 90.01}, "sites": [["Fe", "1a", 0, 0, 0], ["Fe", "1a", 0.0008, 0.9989, 0.3339], ["Fe", "1a", 0.002, 0.0007, 0.6668], ["Fe", "1a", 0.4732, 0.4989, 0.2776], ["Ni", "1a", 0.0037, 0.2596, 0.8332], ["Ni", "1a", 0.0061, 0.2605, 0.5002], ["Ni", "1a", 0.4702, 0.5019, 0.9445], ["Ni", "1a", 0.4735, 0.5028, 0.611], ["Ni", "1a", 0.4736, 0.7638, 0.4448], ["Ni", "1a", 0.4735, 0.7617, 0.1112], ["Ni", "1a", 0.4741, 0.7633, 0.7777], ["Ni", "1a", 0.9998, 0.2617, 0.1662], ["Al", "1a", 0.1224, 0.6876, 0.3865], ["Al", "1a", 0.1256, 0.6885, 0.0534], ["Al", "1a", 0.1273, 0.6882, 0.7195], ["Al", "1a", 0.1277, 0.578, 0.8873], ["Al", "1a", 0.13, 0.5788, 0.5537], ["Al", "1a", 0.1319, 0.5745, 0.2223], ["Al", "1a", 0.1351, 0.3466, 0.9772], ["Al", "1a", 0.1377, 0.3467, 0.6436], ["Al", "1a", 0.1381, 0.9081, 0.478], ["Al", "1a", 0.1392, 0.907, 0.8116], ["Al", "1a", 0.1424, 0.9123, 0.1454], ["Al", "1a", 0.1453, 0.3419, 0.3101], ["Al", "1a", 0.327, 0.8542, 0.9666], ["Al", "1a", 0.3288, 0.8551, 0.6331], ["Al", "1a", 0.329, 0.8432, 0.301], ["Al", "1a", 0.332, 0.413, 0.7994], ["Al", "1a", 0.3333, 0.4127, 0.1337], ["Al", "1a", 0.3326, 0.4137, 0.4652], ["Al", "1a", 0.3408, 0.0745, 0.3892], ["Al", "1a", 0.3416, 0.0773, 0.0561], ["Al", "1a", 0.342, 0.0787, 0.7227], ["Al", "1a", 0.3499, 0.1844, 0.8903], ["Al", "1a", 0.3526, 0.1859, 0.5564], ["Al", "1a", 0.3515, 0.1872, 0.2244], ["Al", "1a", 0.5207, 0.7704, 0.2096], ["Al", "1a", 0.5237, 0.4959, 0.373], ["Al", "1a", 0.5236, 0.4921, 0.0413], ["Al", "1a", 0.5258, 0.4921, 0.7077], ["Al", "1a", 0.5273, 0.7737, 0.5414], ["Al", "1a", 0.5259, 0.7727, 0.875], ["Al", "1a", 0.6454, 0.0921, 0.1468], ["Al", "1a", 0.6466, 0.0966, 0.8123], ["Al", "1a", 0.6483, 0.0976, 0.4786], ["Al", "1a", 0.6529, 0.1669, 0.6447], ["Al", "1a", 0.6513, 0.1663, 0.9785], ["Al", "1a", 0.6534, 0.173, 0.3114], ["Al", "1a", 0.7311, 0.8893, 0.3872], ["Al", "1a", 0.737, 0.8852, 0.7216], ["Al", "1a", 0.7384, 0.8849, 0.0558], ["Al", "1a", 0.7401, 0.3892, 0.2232], ["Al", "1a", 0.7412, 0.3883, 0.5554], ["Al", "1a", 0.7401, 0.3872, 0.8894], ["Al", "1a", 0.8206, 0.6737, 0.2993], ["Al", "1a", 0.8259, 0.5897, 0.4638], ["Al", "1a", 0.8262, 0.6736, 0.9663], ["Al", "1a", 0.8275, 0.5905, 0.7981], ["Al", "1a", 0.8287, 0.675, 0.6323], ["Al", "1a", 0.8302, 0.594, 0.1321], ["Al", "1a", 0.9456, 0.9964, 0.9045], ["Al", "1a", 0.9486, 0.9977, 0.5711], ["Al", "1a", 0.9498, 0.269, 0.0687], ["Al", "1a", 0.951, 0.2691, 0.7352], ["Al", "1a", 0.9505, 0.9958, 0.2381], ["Al", "1a", 0.9539, 0.2697, 0.4017]], "relaxed_in": "r²SCAN", "starting_structure": "a calculated one from the Materials Project"}, "values": {"sites": {"Fe1": {"isomer_shift_mm_per_s": 0.04, "quadrupole_splitting_mm_per_s": 0.24, "Vzz_1e21_V_per_m2": 1.36, "asymmetry": 0.7, "Vzz_axis": "at 37° to its shortest bond (to Al)"}, "Fe2": {"isomer_shift_mm_per_s": 0.05, "quadrupole_splitting_mm_per_s": 0.41, "Vzz_1e21_V_per_m2": 2.46, "asymmetry": 0.16, "Vzz_axis": "at 45° to its shortest bond (to Al)"}, "Fe3": {"isomer_shift_mm_per_s": 0.04, "quadrupole_splitting_mm_per_s": 0.28, "Vzz_1e21_V_per_m2": 1.61, "asymmetry": 0.57, "Vzz_axis": "at 37° to its shortest bond (to Al)"}, "Fe4": {"isomer_shift_mm_per_s": 0.05, "quadrupole_splitting_mm_per_s": 0.39, "Vzz_1e21_V_per_m2": 2.31, "asymmetry": 0.17, "Vzz_axis": "at 47° to its shortest bond (to Al)"}}, "mean_isomer_shift_mm_per_s": 0.05}, "ground_state": {"method": "r²SCAN", "program": "dft", "energy_above_hull_meV_per_atom": 2, "magnetic_order": "none"}, "notes_on_the_results": {"notes": ["At Fe1, a coarser mesh of k-points changes the quadrupole splitting by 0.02 mm/s.", "At Fe3, a coarser mesh of k-points changes the quadrupole splitting by 0.01 mm/s.", "At Fe4, a coarser mesh of k-points changes the quadrupole splitting by 0.03 mm/s.", "By Löwdin's projections, Fe2's d orbitals hold 7.27 electrons, and dxy + dx²−y² − (dxz + dyz)/2 − dz² is +0.04, with z along the axis of Vzz; Fe3's d orbitals hold 7.28 electrons, and dxy + dx²−y² − (dxz + dyz)/2 − dz² is +0.03, with z along the axis of Vzz; Fe4's d orbitals hold 7.27 electrons, and dxy + dx²−y² − (dxz + dyz)/2 − dz² is +0.04, with z along the axis of Vzz. These counts move charge from anions to cations, so they compare only between sites with like neighbours, and to about 0.03 electron. A positive imbalance makes Vzz more positive, but uneven p orbitals, which aren't counted, often outweigh it."]}, "run_times": {"this_property": ["r²SCAN single point with electric field gradients, 2 runs (66 atoms): 3.0 min (60 k-points) and 6.8 min (120 k-points) on 16 vCPUs (Intel Xeon).", "r²SCAN single point (66 atoms, 96 k-points): 7.6 min on 16 vCPUs (Intel Xeon).", "Together these used 4.6 vCPU-hours."]}}